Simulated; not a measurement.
{"formula": "ThC2", "space_group": "C2/c", "property": "relaxed structure and ground state", "method": {"name": "r²SCAN", "program": "dft", "spin_orbit_shift_from": {"band gap": "r²SCAN+SOC", "formation energy": "r²SCAN+SOC"}, "in_general": "The crystal is relaxed with density functional theory in a plane-wave PAW code, using r²SCAN, a meta-GGA functional, with spin. DFT starts from a learned potential's guess (PET-MAD or PET-OMat) where that lies near the starting structure, and from the starting structure too where the guess goes far. A few collinear magnetic orders are tried wherever a moment survives, and the relaxation keeps the starting symmetry unless such an order lowers it. All this is at 0 K, for perfectly ordered crystals, without zero-point energy, spin–orbit coupling, a Hubbard U or long-range dispersion forces."}, "notes": ["Thorium has no stable isotope, so this crystal is radioactive."], "structure": {"cell": {"a": 6.732, "b": 4.255, "c": 6.749, "beta": 103.49}, "sites": [["Th", "4e", 0, 0.2109, 0.25], ["C", "8f", 0.1992, 0.3673, 0.947]], "relaxed_in": "r²SCAN", "starting_structure": "a calculated one from the Materials Project", "before_relaxation": {"space_group": "C2/c", "cell": {"a": 6.728, "b": 4.269, "c": 6.728, "beta": 103.74}, "sites": [["Th", "4e", 0, 0.2111, 0.25], ["C", "8f", 0.1994, 0.3677, 0.9469]]}}, "values": {"volume_Å3_per_atom": 15.67, "density_g_per_cm3": 9.05, "formation_energy_eV_per_atom": -0.393, "cohesive_energy_eV_per_atom": 7.45, "band_gap_eV": 0.0, "formation_energy_with_spin_orbit_eV_per_atom": -0.386, "band_gap_with_spin_orbit_eV": 0.0, "magnetic_order": "none"}, "notes_on_the_results": {"notes": ["Relaxed ThC₂: space group C2/c, 6 atoms in the primitive cell, 15.67 Å³ per atom, 9.05 g/cm³", "Neighbours: Th has 10 C at 2.44 to 2.96 Å and 6 Th (2 at 3.82 and 4 at 3.98 Å). C has 1 C at 1.32 Å and 5 Th at 2.44 to 2.96 Å.", "Formation energy: −0.393 eV per atom, from fcc Th (space group Fm-3m) and graphite (space group P6_3/mmc).", "Cohesive energy: 7.45 eV per atom, from free atoms. The elements' own are Th 5.94, C 7.61. Th's measured enthalpy of sublimation is 6.2 eV (the OECD NEA's Chemical Thermodynamics). The method's error in an element's own can carry over to a compound's. The calculated values leave out spin–orbit coupling, which lowers the cohesive energy of this crystal by 0.01 eV per atom, to 7.44. That estimate combines the change in its formation energy with those in the elements' own cohesive energies.", "Magnetism: no moments. No lower state came from starting with parallel spins.", "Band gap (r²SCAN): none, so it is a metal. The density of states at the Fermi level, averaged over about 0.1 eV, is 0.34 per eV per atom.", "In r²SCAN it is a metal with spin–orbit coupling and without it. The coupling hardly changes the density of states at the Fermi level, though the value then rounds to 0.33.", "In r²SCAN the coupling raises the formation energy by 0.007 eV per atom, to −0.386."]}, "run_times": {"this_calculation": ["r²SCAN single point, 5 runs (6 atoms): from 7 s (405 k-points, light settings) to 10 s (405 k-points, spin-polarised, light settings) on 4 vCPUs (AMD EPYC), summing to 44 s.", "r²SCAN relaxation, 2 runs (6 atoms, 6 steps): 6 s (486 k-points) and 11 s (1,014 k-points) on 16 vCPUs (AMD EPYC).", "r²SCAN single point with band energies (6 atoms, 500 k-points, bands at 649 k-points): 10 s on 16 vCPUs (AMD EPYC).", "r²SCAN single point with density of states (6 atoms, 240 k-points, 1,920-point k-mesh for the density of states): 6 s on 16 vCPUs (AMD EPYC).", "r²SCAN+SOC single point with density of states (6 atoms, 240 k-points, 1,920-point k-mesh for the density of states): 19 s on 16 vCPUs (AMD EPYC).", "Together these used 17 vCPU-minutes."]}}